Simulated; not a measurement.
{"material": "amorphous In₇₂Sn₂₂Zn₆ oxide", "nominal_atomic_percent": {"In": 27.91, "O": 61.24, "Sn": 8.53, "Zn": 2.33}, "how_its_cells_were_made": "The learned potential PET-MAD-S 1.6 cooled 6 melts of about 100 atoms (starting temperature 3500 to 4200 K) at 76 to 280 K/ps, with its pressure corrected to DFT's, to 45% of their starting temperature, and then to 300 K in a few ps. VASP, in r²SCAN+rVV10 without spin, then relaxed each glass's atoms and volume at 0 K. Springs kept the hot anions from pairing. So fast a quench leaves more disorder than a real glass has, and the composition may really crystallise or unmix.", "cell": "Number 2 of 6. One cell's values scatter about the glass's.", "atoms_in_the_cell": {"In": 28, "O": 61, "Sn": 8, "Zn": 3}, "structure": {"method": "A learned potential's quench, last relaxed in r²SCAN+rVV10 by our DFT code.", "cubic_cell_side_angstrom": 10.996, "positions_angstrom": {"In": [[10.67, 4.67, 0.35], [4.77, 3.07, 8.97], [0.07, 0.13, 9.03], [0.2, 5.19, 8.01], [8.88, 10.42, 6.37], [7.88, 1.97, 3.93], [0.28, 8.49, 0.64], [1.43, 0.2, 5.25], [8.1, 4.42, 9.28], [5.35, 0.52, 0.38], [3.61, 8.55, 5.48], [9.57, 7.79, 8.9], [5.98, 8.94, 8.68], [2.09, 2.38, 10.84], [3.47, 0.18, 8.21], [1.9, 6.76, 2.53], [6.28, 9.96, 3.46], [2.28, 5.23, 5.37], [7.24, 7.72, 5.77], [9.53, 9.28, 3.17], [4.51, 8.13, 0.74], [8.03, 9.48, 0.27], [0.03, 8.08, 5.68], [2.86, 5.62, 10.42], [5.22, 6.43, 3.52], [7.81, 6.33, 1.46], [10.21, 5.55, 3.89], [4.79, 2.39, 5.16]], "O": [[0.38, 1.15, 10.79], [8.91, 1.32, 5.62], [9.25, 3.29, 10.59], [9.24, 8.35, 6.92], [3.94, 6.08, 1.33], [10.99, 7.62, 3.52], [0.59, 2.05, 4.59], [6.75, 3.09, 5.29], [1.89, 10.06, 9.05], [10.6, 10.05, 5.0], [0.84, 3.15, 1.45], [0.27, 6.07, 5.92], [6.87, 2.8, 8.75], [5.96, 7.48, 7.32], [1.76, 8.97, 6.43], [8.47, 6.29, 4.9], [3.33, 1.05, 6.21], [9.21, 8.01, 1.32], [9.19, 0.47, 8.24], [1.16, 3.86, 6.67], [3.4, 7.58, 9.9], [0.99, 6.47, 0.65], [4.36, 3.66, 6.93], [9.44, 5.21, 1.96], [0.71, 7.22, 8.53], [9.46, 3.91, 7.33], [10.23, 9.4, 10.09], [7.7, 8.19, 9.68], [2.85, 2.08, 8.91], [2.37, 8.69, 1.45], [7.88, 10.29, 2.18], [6.89, 10.42, 7.41], [0.59, 1.12, 7.15], [6.23, 7.64, 2.0], [6.86, 5.19, 10.93], [2.8, 10.02, 4.14], [3.24, 6.6, 6.87], [5.9, 5.73, 5.38], [5.6, 9.5, 10.62], [4.77, 10.06, 2.0], [5.48, 8.39, 4.61], [6.34, 4.88, 2.67], [7.55, 0.48, 10.66], [5.22, 0.88, 9.19], [3.23, 6.85, 4.13], [3.83, 3.62, 0.06], [9.33, 3.75, 4.67], [10.94, 10.23, 1.9], [1.21, 5.02, 3.5], [3.39, 3.65, 4.28], [1.27, 4.36, 9.81], [7.99, 9.36, 4.69], [6.18, 2.38, 1.04], [9.13, 1.83, 2.27], [1.74, 1.08, 2.71], [3.26, 0.68, 0.53], [5.98, 0.98, 4.0], [4.09, 9.28, 7.59], [9.71, 5.79, 9.51], [4.57, 5.17, 9.13], [7.12, 5.22, 7.6]], "Sn": [[10.95, 1.26, 1.76], [5.08, 5.66, 7.25], [2.82, 10.52, 2.19], [7.85, 4.61, 5.86], [2.4, 8.23, 8.27], [7.3, 0.89, 8.71], [5.45, 4.27, 1.03], [10.43, 2.58, 6.11]], "Zn": [[2.39, 2.55, 7.09], [1.78, 3.08, 3.32], [8.1, 2.2, 0.63]]}}, "density": {"method": "The volume that VASP's r²SCAN+rVV10 gave after the learned potential's quench.", "known_error": "It was 4% from the measured density (root mean square) in 45 oxide glasses and dense films.", "g_per_cm3": 6.67}, "thermal_conductivity": {"method": "Calculated by the harmonic theory of Allen and Feldman, in r²SCAN+rVV10 without spin, by our plane-wave PAW DFT code. That relaxed the cell's atoms again at its volume, to 0.003 eV/Å, and found its force constants by perturbation theory, at 500 eV and Γ. They were interpolated to 4×4×4 wavevectors, with the long-ranged forces of the Born charges. A mode's diffusivity sums its couplings to the others by the heat flux, and we gave that sum's delta function a Gaussian's standard deviation of 0.98 meV, which is four spacings of the lower half of the modes. The modes have Bose–Einstein statistics, and the structure is frozen at every temperature. Anharmonicity, the long free paths of sound waves, any electrons' heat and a film's interfaces are left out.", "known_error": "It usually reads low, and it failed its check on films. For about 55 bulk oxide glasses at room temperature, it gave a median 0.8 of the measured value, and 0.65 to 1.1 for eight in ten. About a quarter of those were measured as diffusivities, which we multiplied by our own heat capacities. For 19 oxide and nitride films the median was 0.8 too, but that range was 0.5 to 1.6, and it predicted the changes between one laboratory's films no better than assuming none. In–Zn and In–Ga–Zn oxides read 0.45 to 0.75, and no oxide of Hf or Zr could be checked. Other temperatures are nearly unchecked, and the cold values can be much lower still, as Si₃N₄'s was at 100 K.", "at_300_k_w_per_m_k": 0.793, "along_x_y_and_z_at_300_k_w_per_m_k": [0.84, 0.785, 0.754], "by_temperature_w_per_m_k": {"100 K": 0.454, "150 K": 0.593, "200 K": 0.686, "250 K": 0.75, "300 K": 0.793, "400 K": 0.845, "500 K": 0.873, "600 K": 0.889}}, "dielectric_response": {"method": "Perturbation theory in r²SCAN+rVV10 by our DFT code, on a shifted 2×2×2 mesh, with the ions' part from the harmonic modes at Γ. One soft mode can dominate that part in a cell.", "known_error": "These weren't themselves checked against measurements. In 356 oxide cells both constants were a median 2% above those of a method in VASP, whose static constant erred by about 25% against measured oxides. That one was 1.6 to 1.8 times too high for five of nine films with much La or Zr, and only 0.4 to 0.6 of the four highest measured constants, those of Nb₂O₅, SrTa₂O₆, LaLuO₃ and a bismuth borate.", "electronic_dielectric_constant": 4.45, "static_dielectric_constant": 18.6, "mean_born_charges_e": {"In": 3.28, "O": -2.12, "Sn": 3.92, "Zn": 2.16}}, "notes_on_the_results": {"remarks": ["1 of the 6 melts showed Bragg peaks at first, and ended amorphous only when cooled again, faster."]}, "run_times": ["r²SCAN+rVV10 relaxation, perturbation theory with a field and Allen–Feldman sums in our DFT code (100 atoms): 714 s on 16 vCPUs (AMD EPYC)."]}